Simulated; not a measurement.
{"formula": "Sr6GaN5", "space_group": "P6_3/mcm", "property": "core-level binding energy in X-ray photoemission", "of": {"line": "Ga 2p3/2"}, "method": {"name": "HSE06 without the valence electrons' spin–orbit coupling, with a core electron taken out of one atom in a supercell of 72 atoms, and the valence electrons relaxed (ΔSCF)", "program": "dft", "known_error": "In our tests without moments, this calculation in HSE06 put 15 measured lines of elements past Ti too low by 0.4 to 2.8 eV, so only differences between one element's crystals should be set against measurements."}, "notes": ["The hole leaves the supercell charged. The DFT code adds 0.33 eV for its periodic images, with the electrons' permittivity of 4.9 to 5.6 that it gives in r²SCAN.", "Counted from the valence band's top, an energy tells as much of that top as of the atom's charge, and a spectrum that is counted from the Fermi level would lie higher.", "The energies are the calculation's own, with no measured line to set their scale. In the supercell, the DFT code's search for a lower state of the electrons was off. Satellites, vibrations and surfaces are left out."], "structure": {"cell": {"a": 6.671, "c": 12.989}, "sites": [["Sr", "12k", 0.4077, 0, 0.1241], ["Ga", "2a", 0, 0, 0.25], ["N", "4d", "1/3", "2/3", 0], ["N", "6g", 0.7161, 0, 0.25]], "relaxed_in": "r²SCAN", "starting_structure": "a measured one from the Crystallography Open Database"}, "values": {"binding_energy_from_the_valence_band_top_eV": 1112.64, "counted_from": "the valence band's top"}, "ground_state": {"method": "r²SCAN", "program": "dft", "energy_above_hull_meV_per_atom": 0, "magnetic_order": "none"}, "notes_on_the_results": {"notes": ["The same calculation in plain r²SCAN gives 1118.56 eV. Part of that difference is the core's own, and alike in all of the element's crystals.", "The remaining notes are on the crystal's structure and ground state.", "At its size, the gap in r²SCAN is typically 20 to 40% too narrow, by our tests, and can be under half the real one."]}, "run_times": {"this_property": ["HSE06 single point (24 atoms, 24 k-points): 32 s on 16 vCPUs (AMD EPYC).", "r²SCAN DFPT permittivity and Born charges with their ground state (24 atoms, 81 k-points, 192-point k-mesh for the density and further k-points of its own for the field's response): 82 s on 16 vCPUs (AMD EPYC).", "pydefect, image-charge correction: 2 s on 4 vCPUs (AMD EPYC).", "HSE06 ΔSCF core-level binding energy from a ground state and a spin-polarised core-hole run (72 atoms, 2×2×2 k-mesh): 19 min on 32 vCPUs (Intel Xeon).", "r²SCAN single point (24 atoms, 24 k-points): 17 s on 4 vCPUs (AMD EPYC).", "r²SCAN ΔSCF core-level binding energy from a ground state and a spin-polarised core-hole run (72 atoms, 2×2×2 k-mesh): 90 s on 16 vCPUs (AMD EPYC).", "Together these used 11 vCPU-hours."]}}